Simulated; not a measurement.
{"material": "amorphous SiO₂/largely crystalline HfO₂ with an oxide layer of 50% Dy and 50% Ra, at 3.6×10¹⁴ cations/cm²", "family": "thinner and thicker dipole layers between amorphous silica and largely crystalline hafnia", "design": {"dopant": "Ra", "codopant": "Dy", "share": 50, "cations": 4}, "added_cations_1e14_per_cm2": {"Dy": 1.81, "Ra": 1.81}, "method": "Learned potentials made this structure. NEP89 quenched the two films, and PET-MAD relaxed them, and then, with every mass set to 25 u, melted the middle of the stack at 5000 K, held it at 3200 K for 4.5 ps, cooled it to 1400 K in 9 ps and then to 100 K, and relaxed it. r²SCAN in our DFT code at 500 eV (PAW, Γ point, dipole correction) then relaxed it for up to 12 steps, towards 0.12 eV/Å. Atoms tagged 0 stayed where the potentials put them, and those tagged 2 moved as one body. The undoped stacks' and crystalline oxides' values were calculated beforehand in our DFT code, with the same PAW files. A threshold shift is the vacuum step of a blank, which is the same stack with a layer of HfO₂, less this stack's. The learned potential is poor for open 4f shells, so it melted Y in place of Dy, and only the DFT relaxation tells the two apart. There Dy is trivalent, with its 4f electrons held in the core, so their levels are left out of the gap. The blank's layer has as many cations as this one. What HSE06 adds to the blank is taken from a blank with eight. No cell was tested for whether bonds still join the silica to the hafnia.", "check_against_measurements": "At this dose the method failed its check. With La, Al and Y, mean shifts from the blank were 0.165 V off, where predicting no shift gives 0.166, though the three came out in the measured order. From the stack with no layer, which wasn't the check's zero, they were 0.05 V off. The measured values were interpolated or scaled from other doses, and the other elements and quantities are unchecked at this one. Measured with Dy alone, in other stacks: about −0.25 V from a 1 nm cap, of which an unknown share reached the interface (Van Elshocht et al., Journal of Vacuum Science and Technology B 27, 209, 2009). No measured shift was compared for Ra.", "limits": "There is no silicon channel, gate metal or fixed charge, and the layer was put at the interface by hand. The potentials have no explicit long-range electrostatics. PET-MAD's energies favour large dipoles more than r²SCAN's do, so it probably exaggerates differences between layers. The slab's free faces can set its gap. The melt's height is fixed by an assumed volume for each oxide, which the added thickness mostly repeats.", "note": "This is one small glass. Its step scatters from glass to glass by 0.6 to 1.2 V, depending on the layer, so only the mean of many is a prediction. A state's shares are as our DFT code divides it among the atoms, and another division would give other shares.", "caution": "Some of these results are doubtful; see the notes after them.", "zero_of_the_shifts": "The blank only adds HfO₂ to HfO₂, which should shift nothing, yet its vacuum step lies 0.21 ± 0.05 V from that of the stack with no layer, for an unknown cause. So the zero of these shifts is unsure by about that much, and those from the blank were mostly more negative than the measured ones.", "threshold_shift_of_all_cells_V": {"mean": -0.518, "standard_error": 0.079, "cells": 128, "mean_from_the_stack_with_no_layer": -0.305}, "r2SCAN": {"vacuum_step_hafnia_less_silica_eV": -3.081, "slab_gap_eV": 3.003, "highest_filled_state_shares": {"Si": 0.04, "O": 0.95, "Hf": 0.0, "Ra": 0.0, "Dy": 0.0}, "lowest_empty_state_shares": {"Si": 0.0, "O": 0.48, "Hf": 0.51, "Ra": 0.0, "Dy": 0.01}, "threshold_shift_V": 0.674, "largest_force_left_eV_per_angstrom": 0.094, "dopants": {"Dy": {"effective_coordination_number": 5.27, "oxygen_bond_angstrom": 2.278, "share_of_its_oxygens_on_Si": 0.55, "share_of_its_oxygens_on_Hf": 0.55}, "Ra": {"effective_coordination_number": 6.99, "oxygen_bond_angstrom": 2.797, "share_of_its_oxygens_on_Si": 0.5, "share_of_its_oxygens_on_Hf": 0.56}}, "Si_O_Si_bridges": 45, "oxygens_on_one_Si": 7, "O_O_bonds": 0}, "structure_from_the_learned_potentials": {"cell_angstrom": [10.5, 10.5, 28.0], "elements": "Si O O O O O Si O O O O O Si Si O Si O O O Si O O O Si O Si Si Si O O Si Si O Si Si Si O O O Si Si O Si O O Si O O O O O Si O Si O O O O Si O Si O Si O O O O O O O O O O O O O O O Hf Hf O O O O O Hf Hf Hf Hf O O O O O O O Hf O Hf Hf O Hf O Hf Hf O O O O O Hf O O O O O O Hf O O O Hf O O Hf Hf O Hf O O Hf O Hf Hf O Hf O O O O O O Hf Hf O O O Ra Dy Ra O Dy O", "tags": "110111110011111110000100100001110110001000001000001010101010001011100111111222121221212111212211212222212221112112122112121111122212212211122211111111111", "positions_angstrom": [[0.014, 1.951, 11.749], [2.645, 7.794, 13.875], [5.498, 1.942, 7.712], [7.188, 7.488, 11.171], [10.447, 3.56, 11.802], [3.853, 7.512, 9.976], [2.571, 6.83, 9.358], [5.88, 4.323, 13.257], [8.62, 5.064, 6.612], [3.021, 6.167, 7.918], [4.09, 1.319, 12.5], [8.46, 5.259, 11.615], [5.432, 7.49, 10.628], [9.712, 4.756, 12.566], [3.791, 5.705, 12.918], [0.672, 6.933, 11.37], [9.749, 7.3, 10.691], [2.45, 4.68, 5.709], [6.457, 4.384, 7.941], [3.416, 8.642, 6.173], [3.221, 0.674, 7.352], [8.265, 5.917, 9.108], [1.993, 8.897, 6.969], [6.089, 3.212, 6.89], [1.774, 6.028, 10.575], [8.752, 9.887, 7.234], [2.376, 6.126, 6.404], [6.188, 8.374, 7.724], [5.011, 3.895, 5.886], [4.067, 1.525, 9.831], [4.885, 4.845, 12.025], [4.764, 2.08, 11.225], [9.232, 0.253, 5.935], [8.336, 6.52, 10.577], [1.56, 8.926, 13.311], [0.744, 7.982, 7.496], [3.233, 3.182, 7.705], [9.786, 8.64, 7.407], [1.253, 7.759, 9.007], [7.53, 5.58, 7.728], [8.826, 3.444, 6.513], [0.48, 1.343, 7.552], [0.002, 1.269, 5.993], [3.533, 9.895, 5.143], [5.482, 5.811, 10.883], [3.462, 3.5, 6.105], [7.404, 2.807, 6.042], [4.726, 8.61, 7.106], [8.807, 0.345, 8.554], [3.287, 2.171, 5.199], [5.12, 7.123, 14.575], [3.953, 1.818, 8.254], [2.674, 2.207, 14.607], [2.821, 0.724, 5.746], [4.182, 3.608, 11.3], [9.991, 2.781, 5.586], [6.341, 2.042, 11.493], [9.069, 2.975, 8.055], [4.121, 7.273, 13.329], [6.768, 6.92, 7.306], [9.789, 1.638, 8.612], [0.836, 6.633, 6.565], [2.679, 1.296, 13.265], [7.237, 9.408, 7.06], [4.902, 8.08, 12.146], [10.254, 1.652, 10.172], [1.507, 1.555, 12.176], [3.229, 7.18, 5.492], [1.272, 0.677, 5.232], [0.226, 6.038, 12.696], [8.954, 4.248, 13.861], [6.027, 8.391, 9.331], [8.616, 3.666, 17.354], [9.28, 5.44, 19.136], [0.904, 1.788, 18.466], [10.066, 5.404, 22.808], [2.008, 5.41, 22.847], [7.576, 3.662, 21.039], [2.101, 2.069, 16.571], [0.86, 0.154, 22.428], [6.172, 1.896, 18.863], [10.103, 3.653, 20.851], [2.01, 8.903, 22.847], [6.536, 7.574, 17.808], [4.81, 5.416, 22.789], [10.236, 0.235, 18.767], [3.441, 8.908, 21.313], [10.098, 3.467, 18.689], [2.453, 5.251, 17.597], [0.83, 9.114, 18.534], [4.812, 1.915, 22.791], [0.996, 3.905, 17.241], [10.102, 7.156, 20.851], [4.851, 7.16, 20.831], [7.879, 1.614, 15.17], [3.942, 6.463, 16.941], [8.694, 5.411, 21.335], [3.586, 3.701, 16.906], [8.693, 1.912, 21.335], [0.861, 7.156, 22.43], [7.579, 7.163, 21.04], [6.101, 0.164, 22.423], [4.81, 8.913, 22.787], [9.512, 0.313, 14.856], [0.862, 3.655, 22.43], [2.322, 0.156, 21.029], [4.85, 3.659, 20.834], [0.642, 0.911, 15.822], [1.184, 6.703, 17.688], [3.556, 5.302, 19.23], [6.103, 3.662, 22.422], [6.05, 3.308, 16.765], [8.79, 8.989, 19.149], [7.25, 5.413, 22.852], [3.414, 0.64, 17.111], [2.325, 3.659, 21.032], [10.066, 8.912, 22.807], [7.793, 9.053, 17.193], [7.043, 5.61, 15.744], [2.012, 1.905, 22.847], [8.995, 0.291, 17.152], [6.103, 7.163, 22.419], [6.138, 5.239, 18.763], [2.476, 10.222, 13.646], [4.914, 7.004, 18.692], [7.727, 5.575, 17.522], [8.874, 1.89, 19.195], [3.442, 1.908, 21.315], [7.253, 1.915, 22.857], [7.575, 0.165, 21.041], [4.993, 3.489, 18.589], [7.25, 8.915, 22.853], [3.441, 5.411, 21.315], [4.737, 0.342, 18.637], [2.322, 7.158, 21.028], [8.693, 8.914, 21.334], [8.975, 7.228, 17.166], [0.208, 9.146, 14.17], [3.666, 2.017, 19.238], [4.849, 0.162, 20.834], [10.07, 1.905, 22.804], [10.101, 0.152, 20.848], [10.197, 7.411, 18.75], [7.462, 1.925, 17.202], [6.305, 10.416, 17.369], [1.263, 8.386, 11.827], [9.47, 1.306, 12.882], [2.427, 8.85, 16.411], [5.095, 4.951, 15.298], [7.752, 7.207, 13.804], [4.047, 8.872, 19.0], [7.494, 2.699, 13.238], [8.206, 9.287, 15.267]]}, "structure_after_r2SCAN": {"cell_angstrom": [10.5, 10.5, 28.0], "elements": "Si O O O O O Si O O O O O Si Si O Si O O O Si O O O Si O Si Si Si O O Si Si O Si Si Si O O O Si Si O Si O O Si O O O O O Si O Si O O O O Si O Si O Si O O O O O O O O O O O O O O O Hf Hf O O O O O Hf Hf Hf Hf O O O O O O O Hf O Hf Hf O Hf O Hf Hf O O O O O Hf O O O O O O Hf O O O Hf O O Hf Hf O Hf O O Hf O Hf Hf O Hf O O O O O O Hf Hf O O O Ra Dy Ra O Dy O", "tags": "110111110011111110000100100001110110001000001000001010101010001011100111111222121221212111212211212222212221112112122112121111122212212211122211111111111", "positions_angstrom": [[0.154, 2.085, 11.678], [2.678, 7.908, 13.735], [5.498, 1.942, 7.712], [7.198, 7.423, 11.133], [10.657, 3.696, 11.78], [3.883, 7.627, 9.882], [2.612, 6.878, 9.335], [5.979, 4.455, 13.13], [8.62, 5.064, 6.612], [3.021, 6.167, 7.918], [4.232, 1.376, 12.478], [8.564, 5.234, 11.608], [5.456, 7.548, 10.562], [9.875, 4.858, 12.56], [3.891, 5.807, 12.918], [0.713, 7.051, 11.297], [9.755, 7.319, 10.649], [2.45, 4.68, 5.709], [6.457, 4.384, 7.941], [3.416, 8.642, 6.173], [3.221, 0.674, 7.352], [8.292, 5.876, 9.099], [1.993, 8.897, 6.969], [6.089, 3.212, 6.89], [1.858, 6.113, 10.602], [8.752, 9.887, 7.234], [2.376, 6.126, 6.404], [6.188, 8.374, 7.724], [5.011, 3.895, 5.886], [4.093, 1.556, 9.834], [4.911, 4.926, 11.945], [4.843, 2.148, 11.176], [9.232, 0.253, 5.935], [8.369, 6.487, 10.556], [1.593, 9.054, 13.197], [0.744, 7.982, 7.496], [3.233, 3.182, 7.705], [9.786, 8.64, 7.407], [1.252, 7.766, 9.01], [7.53, 5.58, 7.728], [8.826, 3.444, 6.513], [0.48, 1.343, 7.552], [0.002, 1.269, 5.993], [3.533, 9.895, 5.143], [5.422, 5.863, 10.751], [3.462, 3.5, 6.105], [7.404, 2.807, 6.042], [4.726, 8.61, 7.106], [8.807, 0.345, 8.554], [3.287, 2.171, 5.199], [5.193, 7.343, 14.475], [3.953, 1.818, 8.254], [2.696, 2.374, 14.438], [2.821, 0.724, 5.746], [4.197, 3.653, 11.302], [9.991, 2.781, 5.586], [6.424, 2.175, 11.382], [9.069, 2.975, 8.055], [4.183, 7.419, 13.244], [6.768, 6.92, 7.306], [9.789, 1.638, 8.612], [0.836, 6.633, 6.565], [2.776, 1.397, 13.146], [7.237, 9.408, 7.06], [4.924, 8.187, 12.031], [10.264, 1.741, 10.154], [1.653, 1.628, 12.004], [3.229, 7.18, 5.492], [1.272, 0.677, 5.232], [0.292, 6.206, 12.675], [9.162, 4.349, 13.873], [6.09, 8.465, 9.324], [8.628, 3.945, 17.182], [9.31, 5.728, 18.948], [0.961, 2.089, 18.325], [10.113, 5.696, 22.592], [2.056, 5.702, 22.631], [7.624, 3.954, 20.823], [2.154, 2.325, 16.392], [0.908, 0.447, 22.212], [6.211, 2.189, 18.685], [10.151, 3.946, 20.634], [2.058, 9.196, 22.631], [6.565, 7.844, 17.613], [4.858, 5.708, 22.573], [10.303, 0.525, 18.54], [3.489, 9.201, 21.097], [10.132, 3.756, 18.471], [2.49, 5.532, 17.344], [0.865, 9.387, 18.351], [4.86, 2.208, 22.575], [1.03, 4.159, 17.029], [10.15, 7.448, 20.635], [4.899, 7.453, 20.614], [7.943, 1.856, 14.999], [3.968, 6.757, 16.75], [8.741, 5.704, 21.119], [3.623, 3.981, 16.671], [8.741, 2.204, 21.119], [0.909, 7.449, 22.214], [7.626, 7.456, 20.824], [6.149, 0.456, 22.206], [4.858, 9.206, 22.571], [9.587, 0.516, 14.74], [0.91, 3.948, 22.214], [2.37, 0.448, 20.813], [4.898, 3.951, 20.618], [0.719, 1.076, 15.763], [1.198, 6.958, 17.468], [3.531, 5.587, 19.013], [6.151, 3.955, 22.206], [6.059, 3.517, 16.552], [8.828, 9.275, 18.953], [7.298, 5.706, 22.636], [3.489, 0.93, 16.924], [2.373, 3.951, 20.816], [10.114, 9.204, 22.591], [7.817, 9.332, 17.01], [7.108, 5.802, 15.574], [2.06, 2.198, 22.631], [9.029, 0.554, 16.963], [6.151, 7.456, 22.203], [6.137, 5.513, 18.539], [2.525, 10.338, 13.554], [4.929, 7.284, 18.462], [7.758, 5.881, 17.336], [8.931, 2.166, 18.997], [3.49, 2.201, 21.099], [7.301, 2.207, 22.641], [7.623, 0.458, 20.825], [5.024, 3.756, 18.362], [7.298, 9.207, 22.637], [3.489, 5.703, 21.099], [4.78, 0.624, 18.424], [2.37, 7.451, 20.812], [8.741, 9.207, 21.117], [9.005, 7.515, 16.954], [0.257, 9.302, 14.082], [3.699, 2.312, 19.03], [4.897, 0.454, 20.618], [10.118, 2.198, 22.587], [10.149, 0.444, 20.632], [10.241, 7.698, 18.526], [7.493, 2.195, 16.995], [6.352, 10.706, 17.194], [1.25, 8.542, 11.716], [9.614, 1.47, 12.822], [2.508, 9.116, 16.216], [5.15, 5.171, 15.093], [7.98, 7.397, 13.694], [4.094, 9.16, 18.806], [7.616, 2.914, 13.075], [8.214, 9.558, 15.1]]}, "notes_on_the_results": {"known_limit": "Where our DFT code holds a lanthanide's 4f shell in the core, it uses pslibrary's PAW files with an added f projector. That projector was set by agreement with VASP, so a repeat in VASP isn't wholly independent. "}, "run_times": ["melt and quench of 2 cells with the learned potential PET-MAD, 64 runs (153 atoms): 2,595 to 5,361 s each on 4 vCPUs (AMD EPYC, Intel Xeon).", "r²SCAN relaxation in our DFT code, 128 runs (153 atoms): 208 to 2,687 s each on 16 vCPUs (AMD EPYC, Intel Xeon).", "HSE06 single point in our DFT code, 4 runs (153 atoms): 413 to 945 s each on 16 vCPUs (AMD EPYC, Intel Xeon)."]}